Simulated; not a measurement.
{"formula": "Mn2IrS4", "space_group": "P4_122", "property": "Bader charges", "method": {"name": "r²SCAN, with Bader's analysis of the density", "program": "our DFT code", "known_error": "In our tests on over 100 crystals, our DFT code's and VASP's mean charges of an element differed by 0.01 e in the median, and by about 0.3 e at most, in perchlorates, where our DFT code's match a calculation with all the electrons."}, "notes": ["Sites are numbered by element in the order of the structure's list, and are given only where an element's atoms differ by 0.05 e or more.", "A Bader charge is not an oxidation state: in a salt it's usually smaller, and in an alloy it also counts how the atoms share the space.", "Our own script averages the atoms' charges, and gives any maximum of the density on a bond between two like atoms of a non-metal or metalloid to those atoms.", "The values leave out spin–orbit coupling.", "The remaining notes are on the crystal's structure and ground state.", "r²SCAN can choose the wrong magnetic order, or give one to a crystal that really has none."], "caution": "The crystal's structure or ground state is in some doubt; see the notes after the results.", "structure": {"cell": {"a": 7.18, "c": 9.991}, "sites": [["Mn", "4a", 0, 0.2452, 0], ["Mn", "4c", 0.2583, 0.2583, 0.375], ["Ir", "4b", 0.5, 0.2465, 0], ["S", "8d", 0.0168, 0.2587, 0.7582], ["S", "8d", 0.2589, 0.4725, 0.9867]], "relaxed_in": "r²SCAN", "starting_structure": "a calculated one from the Alexandria database"}, "values": {"mean_charges_e": {"Mn": 1.27, "Ir": 0.64, "S": -0.8}, "charges_of_unlike_sites_e": {"Mn1": 1.34, "Mn2": 1.21, "S1": -0.88, "S2": -0.72}, "mean_basin_volumes_Å3": {"Mn": 12.1, "Ir": 15.6, "S": 22.2}}, "ground_state": {"method": "r²SCAN", "program": "our DFT code", "energy_above_hull_meV_per_atom": 55, "magnetic_order": "antiferromagnetic", "kind_of_order_is_decided_in_this_method": false}, "notes_on_the_results": {"notes": ["The remaining notes are on the crystal's structure and ground state.", "The magnetic order is undecided, since the lowest states are too close to rank with confidence.", "In its magnetic order, a distortion shifts atoms by up to 0.09 Å, which is averaged out in the structure that is given.", "The ground state's band edges weren't searched for again with spin–orbit coupling, so its gap with that may be too wide.", "Calculated moments can open a gap as narrow as this crystal's in one that is really a metal, as r²SCAN's do in TaSe₂, though a real gap may also be wider."]}, "run_times": {"this_property": ["Our DFT code, r²SCAN single point with Bader charges (56 atoms, 96 k-points, spin-polarised): 7.2 min on 16 vCPUs (AMD EPYC)."]}}